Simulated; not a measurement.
{"formula": "Y2ScZn6", "space_group": "P6/mmm", "property": "plasma frequency and Fermi velocity", "method": {"name": "r²SCAN", "program": "The DFT code and BoltzTraP2 26.3.1", "known_error": "In our tests on 28 metals, its plasma frequencies missed the measured ones by 13% in the median and were mostly too high, most of all in the magnets Fe and FeSn, at 1.7 and 2.6 times the measured."}, "notes": ["BoltzTraP2 interpolated the bands from 1647 irreducible k-points. The sums over the Fermi surface are at 300 K, without spin–orbit coupling. The plasma frequency is Drude's, unscreened. All electrons are taken to have one mean free path λ, which isn't calculated. Correlations that make electrons heavier are left out."], "structure": {"cell": {"a": 7.589, "c": 3.436}, "sites": [["Y", "2c", "1/3", "2/3", 0], ["Sc", "1a", 0, 0, 0], ["Zn", "6k", 0.3281, 0, 0.5]], "relaxed_in": "r²SCAN", "starting_structure": "a calculated one from the Alexandria database"}, "values": {"plasma_frequency_eV": 5.08, "rms_fermi_velocity_1e5_m_per_s": 5.92, "resistivity_times_mean_free_path_1e-16_ohm_m2": 12.0, "lowest_plasma_frequency_eV": 4.33, "highest_plasma_frequency_eV": 6.32, "resistivity_times_mean_free_path_along_best_axis_1e-16_ohm_m2": 7.48, "resistivity_times_mean_free_path_along_worst_axis_1e-16_ohm_m2": 17.1}, "ground_state": {"method": "r²SCAN", "program": "dft", "energy_above_hull_meV_per_atom": 31, "magnetic_order": "none"}, "notes_on_the_results": {"notes": ["The plasma frequency is 4.33 eV in the ab plane and 6.32 along c, with a root mean square of 5.08. On their own k-mesh, these sums have 0.54 states per eV and atom at the Fermi level.", "The resistivity times λ is 17.1 × 10⁻¹⁶ Ω m² in the ab plane and 7.48 along c, with a harmonic mean of 12.0."]}, "run_times": {"this_property": ["r²SCAN single point with band energies, 2 runs (9 atoms, 324 k-points): 16 s (bands at 56 k-points) and 23 s (bands at 120 k-points) on 4 vCPUs (AMD EPYC).", "r²SCAN single point with band energies, 8 runs (9 atoms, 324 k-points): from 9 s (bands at 266 k-points) to 20 s (bands at 660 k-points) on 16 vCPUs (AMD EPYC), summing to 1.8 min.", "BoltzTraP2, band interpolation and Boltzmann transport, 5 runs (9 atoms, 9 bands): from 6 s (56 irreducible k-points) to 27 s (1,647 irreducible k-points) on 4 vCPUs (Intel Xeon), summing to 63 s.", "Together these used 35 vCPU-minutes."]}}